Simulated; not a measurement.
{"formula": "CsVO3", "space_group": "Pbcm", "property": "each d shell's own U and V, and the gap and moments with them", "method": {"name": "linear response for U and V in r²SCAN, starting from the crystal as relaxed in r²SCAN", "program": "dft", "settings": {"element": "V"}, "run_in": "r²SCAN+U+V", "as_run": ["The DFT code calculated U and V by linear response in r²SCAN, without spin and with no atom moved, and repeated that until they were self-consistent."], "by_quantity": ["band gap: r²SCAN with its own U and V"], "in_general": "U, the repulsion within a d shell, and V, that with the ligands' p shells, come from their occupations' response to shifted levels, self-consistently in r²SCAN, on the ground state's structure and magnetic order. A U belongs to its functional and orbitals, here the 2+ ions'. Gaps missed measured ones by 0.4 eV on average in chlorides, bromides and chalcogenides, and 1 in oxides. MnF₂'s is over 3 eV too narrow. The DFT code calculates the states, their responses and each U and V. Our own scripts take means, gaps and orbitals' shares from its outputs, and the middle of any V that it gives only as a range.", "caveats": ["U and V are calculated, but the orbitals on which they act were chosen here partly for giving gaps nearer to some measured ones, perhaps including this crystal's."]}, "notes": ["The DFT code calculated U and V by linear response in r²SCAN, without spin and with no atom moved, and repeated that until they were self-consistent."], "values": {"mean_U_by_linear_response_in_r²SCAN_in_eV": 6.06, "mean_V_to_the_ligands_by_linear_response_in_r²SCAN_in_eV": 1.55, "band_gap_by_r²SCAN+U+V_in_eV": 4.71, "band_gap_by_r²SCAN+U_with_its_own_U_and_no_V_in_eV": 3.96, "largest_moment_of_an_atom_by_r²SCAN+U+V_in_μB": 0}, "structure": {"cell": {"a": 5.458, "b": 12.305, "c": 5.783}, "sites": [["Cs", "4d", 0.0859, 0.0977, 0.25], ["V", "4d", 0.4494, 0.8279, 0.25], ["O", "4c", 0.4588, 0.25, 0], ["O", "4d", 0.1514, 0.8471, 0.25], ["O", "4d", 0.4102, 0.4451, 0.25]], "relaxed_in": "r²SCAN", "starting_structure": "a measured one from the Crystallography Open Database"}, "notes_on_the_results": {"notes": ["U: V 6.06 eV. V: V–O 1.62 eV at 1.63 Å and 1.50 eV at 1.81 Å, with 1.56 eV at lengths between.", "Raising the d levels of one V atom drives electrons out of its shell at 0.431 per eV with the potential held, and at 0.120 once the other electrons have responded. U is roughly the difference of those two rates' reciprocals.", "Occupations of the natural d orbitals, out of 1: V, 3.08 electrons, 0.39, 0.35, 0.29, 0.27, 0.25 of each spin.", "Band gap: U and V give 4.71 eV, the same U alone gives 3.96 eV, and plain r²SCAN gives 3.49 eV.", "Within 0.3 eV of the k-mesh's band edges, the valence band is 97% O p, and the conduction band 75% V d and 19% O p. Here d is counted on the 2+ ions' orbitals."]}, "run_times": {"this_calculation": ["r²SCAN+U+V self-consistent Hubbard parameters by DFPT with ground states and bands (20 atoms, 6 k-points, 9-point q-mesh): 10 min on 16 vCPUs (Intel Xeon)."]}}